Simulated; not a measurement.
{"formula": "Sr3Mn2RuO9", "space_group": "P-3m1", "property": "relaxed structure and formation energy", "method": {"name": "r²SCAN+U (U = 1.7 eV on Mn)", "program": "dft", "known_error": "On oxides and halides with a U in our tests, it missed measured formation enthalpies by 0.03 eV per atom and volumes by 1% on average. Its competing phases and elements may have used any of our builds. Put on one zero, their energies agreed within 0.13 meV per atom in nine of ten, but about one magnetic run in fifty ended in another state."}, "notes": ["A learned potential took the relaxation's first steps, and DFT finished it. No distortion of lower symmetry was looked for, except any that an order of spins or orbitals brings, so the crystal may be unstable against one.", "The hull is built from a list of measured and predicted phases of these elements, in the same method. Most of those were relaxed by a learned potential and then loosely by DFT, which in a few left the potential's cell as it was.", "The energies of the metals with a U, and of O₂, F₂ and Cl₂, each have a shift that is fitted to measured formation enthalpies.", "The states at the Fermi level are averaged over about 0.1 eV.", "A label such as Sr1 counts that element's sites, in the structure's order.", "The formation energy is relative to fcc Sr (ferromagnetic in r²SCAN, unlike the real metal; the moments lower that metal by about 8 meV per Sr atom), Mn's fitted energy, hcp Ru and O₂'s fitted energy.", "Our list of phases has no other structure of this formula, so none was compared.", "The calculation leaves out spin–orbit coupling, which is strong on Ru, and can change or remove the moments, and with them the order and any gap.", "r²SCAN+U can choose the wrong magnetic order, or give one to a crystal that really has none."], "caution": "Some of these results are doubtful; see the notes after them.", "structure": {"cell": {"a": 5.481, "c": 6.716}, "sites": [["Sr", "1a", 0, 0, 0], ["Sr", "2d", "1/3", "2/3", 0.3273], ["Mn", "2d", "1/3", "2/3", 0.8386], ["Ru", "1b", 0, 0, 0.5], ["O", "3e", 0.5, 0, 0], ["O", "6i", 0.1668, 0.8332, 0.6668]], "relaxed_in": "r²SCAN+U (U = 1.7 eV on Mn)", "before_relaxation": {"source": "a calculated one from the Alexandria database", "space_group": "P-3m1", "cell": {"a": 5.593, "c": 6.871}, "sites": [["Sr", "1a", 0, 0, 0], ["Sr", "2d", "1/3", "2/3", 0.3289], ["Mn", "2d", "1/3", "2/3", 0.8434], ["Ru", "1b", 0, 0, 0.5], ["O", "3e", 0.5, 0, 0], ["O", "6i", 0.1656, 0.8344, 0.6626]]}}, "values": {"formation_energy_eV_per_atom": -2.416, "energy_above_hull_meV_per_atom": 11, "band_gap_eV": 0.0, "states_at_fermi_level_per_eV_per_atom": 0.09, "unenhanced_sommerfeld_coefficient_mJ_per_K2_per_mol_of_atoms": 0.22, "density_g_per_cm3": 5.87, "volume_Å3_per_atom": 11.65, "magnetic_order": "ferrimagnetic", "kind_of_order_is_decided_in_this_method": true, "net_moment_μB_per_formula_unit": 4.0, "dimensions_of_bonding": 3, "is_polar": false, "nearest_neighbours_Å": {"Mn–O": 1.92, "Ru–O": 1.94, "Sr–O": 2.71}, "neighbours": {"Sr1": "12 O at 2.74 Å [SrO₁₂ cuboctahedron]", "Sr2": "12 O (3 at 2.71, 6 at 2.74 and 3 at 2.77 Å) [SrO₁₂ cuboctahedron]", "Mn": "6 O (3 at 1.92 and 3 at 1.96 Å) [MnO₆ octahedron]", "Ru": "6 O at 1.94 Å [RuO₆ octahedron]", "O1": "2 Mn at 1.92 Å (180° apart) and 4 Sr (2 at 2.71 and 2 at 2.74 Å)", "O2": "1 Ru at 1.94 Å, 1 Mn at 1.96 Å (Ru–O–Mn 179°) and 4 Sr (3 at 2.74 and 1 at 2.77 Å)"}, "shortest_distances_of_other_pairs_Å": {"Sr–Mn": 3.28, "Sr–Ru": 3.36, "Mn–Mn": 3.84, "Sr–Sr": 3.85, "Mn–Ru": 3.9}, "lowest_mixture_of_other_formulas": [{"formula": "Sr2MnRuO6", "space_group": "I4/m", "share_of_atoms": 0.667, "formation_energy_eV_per_atom": -2.365, "structure_is_from": "the Materials Project"}, {"formula": "SrMnO3", "space_group": "C222_1", "share_of_atoms": 0.333, "formation_energy_eV_per_atom": -2.551, "structure_is_from": "the Materials Project"}], "energy_above_that_mixture_meV_per_atom": 11}, "notes_on_the_results": {"notes": ["Through its 12 O, Sr1 shares faces with 6 Sr, 6 Mn and 2 Ru, and corners with 12 Sr. Through its 12 O, Sr2 shares faces with 6 Sr, 5 Mn and 3 Ru, and corners with 12 Sr. Through its 6 O, Mn shares faces with 8 Sr, and corners with 3 Mn (Mn–O–Mn 180°) and 3 Ru. Through its 6 O, Ru shares faces with 8 Sr, and corners with 6 Mn.", "The Mn ions lie on a symmetry axis and, by a rough count from the net moment, may have their d level partly filled, and no run started from a Jahn–Teller distortion that alternates from ion to ion. So r²SCAN+U could have missed a gap that needs such a distortion, or an order of the orbitals or charges.", "Occupations of the d shells' natural orbitals, out of 1 for each spin, with U = 1.7 eV on Mn: Mn, majority 0.99 × 3, 0.62 × 2 and minority 0.23 × 2, 0.12 × 3.", "The electrons with a U may settle in several states, and this is the lowest that a search found in this cell.", "The crystal comes out as a metal with its U, which suits insulators: a U favours moments, and an order of charges or orbitals that would open a gap can be missed."]}, "run_times": {"relaxation_and_ground_state": ["The learned potential PET-OMat, first guess at the structure, which DFT may not use (15 atoms): 10 s on 4 vCPUs (AMD EPYC).", "r²SCAN+U single point, 14 runs (15 atoms, spin-polarised): from 7 s (36 k-points, light settings) to 29 s (4×4×4 k-mesh) on 4 vCPUs (AMD EPYC), summing to 4.1 min.", "r²SCAN+U single point, 10 runs (spin-polarised): from 10 s (30 atoms, 72 k-points, light settings) to 30 s (30 atoms, 120 k-points) on 16 vCPUs (AMD EPYC), summing to 2.5 min.", "r²SCAN+U search for the lowest filling of the orbitals, 2 runs (15 atoms, 18 k-points, spin-polarised, light settings): 11 to 17 s each on 4 vCPUs (AMD EPYC).", "r²SCAN+U relaxation, 5 runs (spin-polarised): from 21 s (15 atoms, 288 k-points, 6 steps) to 65 s (30 atoms, 120 k-points, 8 steps) on 16 vCPUs (AMD EPYC), summing to 3.1 min.", "r²SCAN+U single point (15 atoms, 144 k-points, spin-polarised, light settings): 44 s on 4 vCPUs (AMD EPYC).", "r²SCAN+U single point with band energies, 2 runs (15 atoms, 486 k-points, spin-polarised): 14 s (bands at 23 k-points) and 30 s (bands at 131 k-points) on 16 vCPUs (AMD EPYC).", "Together these used 2.1 vCPU-hours."]}}